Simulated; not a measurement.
{"formula": "MgMn3I8", "space_group": "R-3m", "property": "altermagnetism and spin splitting", "method": {"name": "r²SCAN+U+rVV10 (U = 1.7 eV on Mn)", "program": "dft", "known_error": "Its classing of a given order agreed with a second analysis for all 137 antiferromagnets in our tests, so it is as sure as the calculated order and structure."}, "notes": ["These values belong to the calculated collinear order, which may well not be the real one, and another order would have others.", "The values leave out spin–orbit coupling.", "The remaining notes are on the crystal's structure and ground state.", "In our tests on five chlorides and bromides, the gap in r²SCAN with a U was up to 1.5 eV too narrow.", "With spin–orbit coupling a gap in r²SCAN+U+rVV10 is usually too narrow, so it needn't be nearer the real one than the gap without.", "r²SCAN+U+rVV10 can choose the wrong magnetic order, or give one to a crystal that really has none."], "caution": "The crystal's structure or ground state is in some doubt; see the notes after the results.", "values": {"is_altermagnet": false, "largest_spin_moment_within_a_sphere_μB": 4.63}, "structure": {"cell": {"a": 8.292, "c": 20.612}, "sites": [["Mg", "3a", 0, 0, 0], ["Mn", "9e", 0.5, 0, 0], ["I", "6c", 0, 0, 0.2525], ["I", "18h", 0.1666, 0.8334, 0.5857]], "relaxed_in": "r²SCAN+U+rVV10 (U = 1.7 eV on Mn)", "starting_structure": "a calculated one from the Alexandria database"}, "ground_state": {"method": "r²SCAN+U+rVV10", "program": "dft", "energy_above_hull_meV_per_atom": 0, "magnetic_order": "antiferromagnetic"}, "notes_on_the_results": {"notes": ["In the calculated order, spins are parallel out to 7.18 Å, and opposed in all of the Mn–Mn pairs at 7.28 Å and in none at 8.29 Å. The real crystal's pattern can be another.", "It isn't an altermagnet, since a translation takes one spin's atoms to the other's, which makes the two spins' bands the same at every k-point. None of the orders that were searched is one.", "The remaining notes are on the crystal's structure and ground state.", "The crystal's relaxation began in space group C2/m with 12 atoms in the primitive cell, and ended within 0.03 Å of the higher symmetry of space group R-3m.", "The ground state's band edges weren't searched for again with spin–orbit coupling, so its gap with that may be too wide."]}}